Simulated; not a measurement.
{"formula": "La2Co3", "space_group": "Immm", "property": "magnetocrystalline anisotropy and orbital moments", "method": {"name": "r²SCAN with spin–orbit coupling, in the projected form, by second variation, summed by tetrahedra", "program": "dft", "known_error": "On 20 ferromagnetic metals in our tests, given their measured structures and orders, it had the measured easy direction for 16 and the anisotropy constant within a factor of two for 10, but another order can reverse its sign. r²SCAN has no unique form for spins that can tilt. On 60 random magnets with small cells, in the DFT code but with smearing, older PAW data and coarser k-meshes, the spin–orbit part in its multicollinear form, which we trust less, differed from the projected form's by a median of 21%, and had the other sign for 6. In the projected form, second variation came within 10% of self-consistent runs for 56 of the 58 of those that had both."}, "notes": ["These values belong to the calculated collinear order, which may well not be the real one, and another order would have others.", "The anisotropy is for 0 K, and includes the dipolar energy. We haven't tested the orbital moments against measurements.", "The remaining notes are on the crystal's structure and ground state.", "r²SCAN puts the magnetic metals Cr, Fe and Co too low in energy beside many of their compounds, so one that has been made can seem unstable, most of all where that element is among its competing phases.", "r²SCAN can give a metal moments that are too large, or that the real one lacks, and can choose the wrong order."], "structure": {"cell": {"a": 4.333, "b": 4.781, "c": 9.59}, "sites": [["La", "4i", 0, 0, 0.3152], ["Co", "2b", 0, 0.5, 0.5], ["Co", "4g", 0, 0.2514, 0]], "relaxed_in": "r²SCAN", "starting_structure": "a calculated one from the Alexandria database"}, "values": {"anisotropy_constant_MJ_per_m3": 0.26, "anisotropy_energy_meV_per_magnetic_atom": 0.055, "easy_axis": "c", "hard_axis": "b", "direction_is_clear_of_the_k_point_error": true, "orbital_moments_μB": {"spins along c": {"La": -0.012, "Co1": 0.077, "Co2": 0.081}, "spins along a": {"La": -0.009, "Co1": 0.073, "Co2": 0.076}}}, "ground_state": {"method": "r²SCAN", "program": "dft", "energy_above_hull_meV_per_atom": 38, "magnetic_order": "antiferromagnetic"}, "notes_on_the_results": {"notes": ["In the calculated order, spins are parallel out to 4.78 Å, and opposed in all of the Co1–Co2 pairs at 4.94 Å and in none of the Co2–Co2 pairs at 4.95 Å. An element's sites are numbered as they come in the structure. The real crystal's pattern can be another.", "Spin–orbit coupling is added to the collinear state by second variation. In r²SCAN the spin moments within atomic spheres are La ±0.15, Co1 ±1.73, Co2 ±1.69 μB.", "The easiest direction is c. Spins along a cost 0.055 meV per magnetic atom more, and along b, the hardest, 0.104. The barrier between the first two is K = 0.265 MJ/m³, to within about 0.022 from the k-points and how they are summed.", "In meV per magnetic atom, the energy along a less that along c is made of +0.098 from spin–orbit coupling in second variation with smearing, +0.000 from removing the smearing and −0.043 from the dipolar fields between the atoms (without a sample's shape). Half the change in each element's spin–orbit energy is La −0.023, Co +0.120. That splits what two elements cause together equally between them, and would add up to the first part if second order were exact.", "Orbital moments are means over a site's atoms, projected on orthogonalised (Löwdin) atomic orbitals, in second variation, and positive where parallel to the atom's spin.", "The dipolar part is summed over the spin density of the run without spin–orbit coupling. It leaves out each atom's field on itself, taking an atom to be all the points that lie nearest to it. With touching spheres as the atoms, it would be −0.045 meV per magnetic atom, in place of −0.043.", "In its projected form, r²SCAN sees the spin density only along the direction that is being tested, so a tilt of the spins away from that direction has no exchange field.", "The finest k-mesh has 1,728 points. The directions' energies are summed on it by tetrahedra, which have no smearing but converge more slowly with the k-mesh. The density, the spin and orbital moments and the elements' shares have a Gaussian smearing of 0.1 eV. The PAW data and the cutoff, of 561 eV, are the defaults of the DFT code."]}, "run_times": {"this_property": ["r²SCAN single point (10 atoms, 216 k-points, spin-polarised): 49 s on 4 vCPUs (Intel Xeon).", "NumPy and SciPy, dipolar sum over the spin density: 7 s on 4 vCPUs (Intel Xeon).", "r²SCAN single point with force-theorem magnetic anisotropy, continued from the converged state (10 atoms, 216 k-points, 1,728-point k-mesh for the non-self-consistent bands, spin-polarised): 11 min on 4 vCPUs (Intel Xeon).", "Together these used 47 vCPU-minutes."]}}